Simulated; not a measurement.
{"formula": "Ag4InGa", "space_group": "C2/m", "property": "relaxed structure and formation energy", "method": {"name": "r²SCAN", "program": "dft", "known_error": "On alloys and other crystals with few anions or none in our tests, it missed measured formation enthalpies by 0.05 eV per atom and volumes by 1.5% on average. Its competing phases and elements may have used any of our builds. Put on one zero, their energies agreed within 0.13 meV per atom in nine of ten, but about one magnetic run in fifty ended in another state."}, "notes": ["A learned potential took the relaxation's first steps, and DFT finished it. No distortion of lower symmetry was looked for, except any that an order of spins or orbitals brings, so the crystal may be unstable against one.", "The hull is built from a list of measured and predicted phases of these elements, in the same method. Most of those were relaxed by a learned potential and then loosely by DFT, which in a few left the potential's cell as it was.", "In our tests the cohesive energies of 22 transition metals missed by 0.4 eV per atom on average, and a compound carries its elements' errors in proportion.", "The states at the Fermi level are averaged over about 0.1 eV.", "The formation energy is relative to fcc Ag, tetragonal In and α-Ga.", "Our list of phases has no other structure of this formula, so none was compared."], "caution": "Some of these results are doubtful; see the notes after them.", "values": {"formation_energy_eV_per_atom": 0.033, "energy_above_hull_meV_per_atom": 72, "cohesive_energy_eV_per_atom": 2.75, "band_gap_eV": 0.0, "states_at_fermi_level_per_eV_per_atom": 0.29, "unenhanced_sommerfeld_coefficient_mJ_per_K2_per_mol_of_atoms": 0.69, "density_g_per_cm3": 9.15, "volume_Å3_per_atom": 18.63, "magnetic_order": "none", "dimensions_of_bonding": 3, "is_polar": false, "nearest_neighbours_Å": {"Ag–Ga": 2.72, "Ag–In": 2.88}, "neighbours": {"Ag": "2 Ga at 2.72 and 2.90 Å, 2 In at 2.88 and 2.91 Å and 7 Ag at 2.88 to 3.25 Å", "In": "8 Ag (4 at 2.88 and 4 at 2.91 Å) and 2 Ga at 2.97 Å", "Ga": "8 Ag (4 at 2.72 and 4 at 2.90 Å) and 2 In at 2.97 Å"}, "lowest_mixture_of_other_formulas": [{"formula": "Ag3In", "space_group": "Pmmn", "share_of_atoms": 0.667, "formation_energy_eV_per_atom": -0.054, "structure_is_by_analogy": true}, {"formula": "Ag3Ga", "space_group": "R3", "share_of_atoms": 0.222, "formation_energy_eV_per_atom": -0.014, "structure_is_by_analogy": true}, {"formula": "Ga", "share_of_atoms": 0.111}], "energy_above_that_mixture_meV_per_atom": 72}, "structure": {"cell": {"a": 5.38, "b": 7.915, "c": 5.947, "beta": 118}, "sites": [["Ag", "8j", 0.0198, 0.3153, 0.2591], ["In", "2a", 0, 0, 0], ["Ga", "2c", 0, 0, 0.5]], "relaxed_in": "r²SCAN", "before_relaxation": {"source": "a calculated one from the Alexandria database", "space_group": "C2/m", "cell": {"a": 5.403, "b": 7.956, "c": 6, "beta": 116.32}, "sites": [["Ag", "8j", 0.0221, 0.3165, 0.26], ["In", "2a", 0, 0, 0], ["Ga", "2c", 0, 0, 0.5]]}}, "notes_on_the_results": {"notes": ["In a separate calculation of its elastic constants at 0 K, a strain lowered the structure's energy, so it came out mechanically unstable. These values are for it undistorted.", "No lower state came from starting with parallel spins."]}, "run_times": {"relaxation_and_ground_state": ["The learned potential PET-MAD, first guess at the structure, which DFT may not use (6 atoms): 12 s on 4 vCPUs (Intel Xeon).", "r²SCAN single point, 5 runs (6 atoms): from 12 s (84 k-points, spin-polarised) to 29 s (900 k-points) on 4 vCPUs (Intel Xeon), summing to 1.7 min.", "r²SCAN relaxation, 2 runs (6 atoms): 18 s (384 k-points, 7 steps) and 31 s (900 k-points, 8 steps) on 16 vCPUs (Intel Xeon).", "r²SCAN single point with band energies (6 atoms, 448 k-points, bands at 603 k-points): 6 s on 16 vCPUs (AMD EPYC).", "Together these used 22 vCPU-minutes."]}}